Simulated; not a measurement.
{"formula": "GaAl3P4", "space_group": "P-43m", "property": "point defect", "of": {"defect": "P on Ga's site"}, "method": {"name": "DD-RSH-CAM supercell at one k-point, with the atoms relaxed from where r²SCAN left them after a search in PBEsol, and corrected for its size, with r²SCAN's changes of energy in a larger supercell of 96 atoms", "program": "VASP 6.6.1, with our DFT code for the band gap and the permittivities, and pydefect 0.10.1 for the correction", "known_error": "This sort of defect wasn't checked systematically, but donors' levels deeper than 0.1 eV were 0.4 eV from measured ones on average, and anion vacancies' 0.2 eV; those tests had no larger supercell and no relaxation in the hybrid."}, "notes": ["Only the nearest neighbours are listed, so longer bonds may be left out.", "The remaining notes are on the crystal's structure and ground state.", "The gap in r²SCAN is typically 20 to 30% too narrow, by our tests."], "structure": {"cell": {"a": 5.474}, "sites": [["Ga", "1a", 0, 0, 0], ["Al", "3c", 0, 0.5, 0.5], ["P", "4e", 0.2502, 0.2502, 0.2502]], "relaxed_in": "r²SCAN", "starting_structure": "an ordered model of a disordered alloy, made by putting other elements into a structure from the Materials Project or the Crystallography Open Database and relaxing it with the learned potential PET-OMat"}, "values": {"host_band_gap_eV": 2.47, "stable_charges": [2, 1, 0, -1], "transition_levels": [{"charges": "+2/+1", "above_valence_band_eV": 1.36, "below_conduction_band_eV": 1.11}, {"charges": "+1/0", "above_valence_band_eV": 1.72, "below_conduction_band_eV": 0.75}, {"charges": "0/-1", "above_valence_band_eV": 2.27, "below_conduction_band_eV": 0.2}], "capture_of_a_carrier": {"charge_before": 1, "captures": "hole", "zero_phonon_line_eV": 1.36, "relaxation_energy_eV": 0.25, "mean_phonon_energy_meV": 42, "huang_rhys_factor": 5.9, "classical_barrier_to_nonradiative_capture_eV": 1.22, "emission_peak_if_radiative_eV": 1.11, "emission_width_at_300_K_eV": 0.3}}, "ground_state": {"method": "r²SCAN", "program": "our DFT code", "energy_above_hull_meV_per_atom": 3, "magnetic_order": "none"}, "notes_on_the_results": {"notes": ["Charges from +2 to −2 were calculated, in a supercell of 48 atoms whose images lie 9.5 Å apart. There, at one mean-value k-point, away from Γ, VASP relaxed 15 defect structures with PBEsol, and then, with r²SCAN, the best at each charge that the defect held. A relaxation stops, often at its first step in the second functional, once it is predicted to gain under 4 meV more in the first or 8 meV in the second, and that gain is counted. One that runs out of steps may have up to 50 meV left. The size correction (after Kumagai and Oba) uses a static permittivity of 10.0.", "VASP then relaxed the perfect cell and five of the defect's structures in DD-RSH-CAM, on the same lattice. The perfect cell's atoms moved by up to 0.01 Å, which gained 0.01 eV, and the defect's structures were given the same moves beforehand. The valence-band top is the perfect cell's highest level, moved by r²SCAN's step from its k-point to the true top, and the gap of 2.5 eV is DD-RSH-CAM's by our DFT code. DD-RSH-CAM's share of exact exchange falls from 100% at short range to 13% at long range, which is the inverse of the crystal's electronic permittivity, and is half way between at 0.4 Å.", "With r²SCAN, VASP also relaxed the states that are stable or nearly so in a larger supercell, of 96 atoms whose images lie 13.4 Å apart, and corrected them likewise. That changed their energies by +0.03 eV at +2, −0.02 eV at +1, −0.06 eV at 0, −0.04 eV at −1 and 0.00 eV at −2. DD-RSH-CAM wasn't run in that cell, and its energies at those charges are given the same changes.", "As the Fermi level rises through the gap, the defect's charge goes from +2 to +1, then 0, then −1. (+2/+1) lies 1.36 eV above the valence-band top and 1.11 eV below the conduction-band bottom. (+1/0) lies 1.72 eV above the valence-band top and 0.75 eV below the conduction-band bottom. (0/−1) lies 2.27 eV above the valence-band top and 0.20 eV below the conduction-band bottom.", "Counting from the valence-band top, the study from r²SCAN's energies, in HSE06's gap of 2.3 eV, has (+2/+1) at 1.14 eV; (+1/0) at 1.54 eV; (0/−1) at 2.14 eV. That puts (+2/+1) 1.18 eV, (+1/0) 0.78 eV and (0/−1) 0.18 eV below HSE06's conduction-band bottom.", "At a charge of +2, it has 4 P at 2.24 Å, where Ga had 4 P at 2.38 Å. At a charge of +1, with one unpaired electron and 78% of the atoms' spin on five P, it has 4 P at 2.31 Å, where Ga had 4 P at 2.38 Å. At a charge of 0, it has 4 P at 2.39 to 2.42 Å, where Ga had 4 P at 2.38 Å. At a charge of −1, with one unpaired electron and 55% of the atoms' spin on two P, it has 3 P at 2.27 to 2.34 Å, where Ga had 4 P at 2.38 Å, and lies 1.0 Å off the site.", "The defect's own relaxation in DD-RSH-CAM gained 0.01 eV at +2, 0.01 eV at +1, 0.01 eV at 0, 0.02 eV at −1 and 0.01 eV at −2.", "At a charge of +1 the defect can capture a hole from the valence-band top, which frees 1.36 eV. The atoms then move, by 1.1 amu^½ Å in mass-weighted distance, and give 0.25 eV to phonons, so the emission peaks at 1.11 eV. Of that relaxation, 0.06 eV is the correction for the cell's size, mostly for the ions' polarisation beyond it. The motion and its forces are only those within the cell. By the forces that set off that motion, the phonons' mean energy is 42 meV, and so the Huang–Rhys factor is 5.9. That makes the band 0.24 eV wide at half its height in the cold, and 0.30 eV at 300 K. The two states' parabolas cross 1.2 eV up, which is the classical barrier to capture without light. Any error in DD-RSH-CAM's gap passes into these energies. Stiff modes rule the phonons' mean energy, so the Huang–Rhys factor is a lower bound. This hybrid's light wasn't checked against measurement."]}, "run_times": {"this_property": ["Our DFT code, r²SCAN DFPT permittivity and Born charges with their ground state (8 atoms, 5×5×5 k-mesh, 5×5×5 k-mesh for the density and further k-points of its own for the field's response): 14 s on 4 vCPUs (AMD EPYC).", "Our DFT code, RPA@r²SCAN dielectric matrix at one q-point with its ground state (8 atoms, 4 k-points, 684 empty bands, 150 eV screening cutoff): 8 s on 16 vCPUs (AMD EPYC).", "Our DFT code, DD-RSH-CAM single point (8 atoms, 54 k-points): 11 s on 16 vCPUs (AMD EPYC).", "Our DFT code, DD-RSH-CAM's screened stand-in single point with band energies (8 atoms, 54 k-points, bands at 1 k-point): 16 s on 16 vCPUs (AMD EPYC).", "Our DFT code, r²SCAN single point (8 atoms, 54 k-points): 3 s on 4 vCPUs (AMD EPYC 9R45).", "Our DFT code, HSE06 single point with band energies (8 atoms, 54 k-points, bands at 1 k-point): 11 s on 16 vCPUs (AMD EPYC).", "Our DFT code, r²SCAN single point with band energies (8 atoms, 108 k-points, bands at 4 k-points): 4 s on 4 vCPUs (AMD EPYC).", "Our DFT code, r²SCAN DFPT Γ-point phonons, permittivity and Born charges with their ground state (8 atoms, 5×5×5 k-mesh, 5×5×5 k-mesh for the density and further k-points of its own for the field's response): 39 s on 4 vCPUs (Intel Xeon 6975P-C).", "pydefect, finite-size charge corrections, 24 runs: 1 to 2 s each on 4 vCPUs (AMD EPYC), summing to 46 s.", "Its runs, timed or not, include those on the perfect crystal, and the semilocal search for the defect's structures."]}}